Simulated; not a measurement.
{"title": "Ti dissolved in hexagonal MoC", "series": ["Guests in hexagonal MoC, between the sites", "Guests in hexagonal MoC, on the Mo site", "Ti in conducting carbides, between the sites", "Ti in conducting carbides, on a metal's site"], "method": "Plane-wave PAW DFT in our DFT code, in a neutral periodic cell of the ideal crystal, of fixed size, at 0 K, with no zero-point energy or spin–orbit coupling. The learned potential PET-OMat-S 1.0 proposed starting structures, and gives none of the values. r²SCAN relaxed them with quicker settings: a 2×2×2 k-mesh, a smearing of 0.2 eV, coarser grids, larger cores for a host's late metals, and plane waves that fade out around 390 eV. r²SCAN's energies are single points at those structures, on a 6×6×6 mesh (interpolated from a coarser one) with that cutoff at 450 eV and a search for lower electronic and magnetic states, and are extrapolated from a smearing of 0.1 eV to none. PBEsol, RPBE and optB86b-vdW gave single points on the coarse mesh, with spin only where r²SCAN has moments and with those structures stretched to each one's own lattice, and take r²SCAN's correction for the mesh.", "definitions": "A solution energy is that of putting one guest atom in the crystal, and is positive where that costs energy. The guest comes from hexagonal close-packed Ti. A removed host atom goes to a reservoir at either of two limits. Each is where the host meets that pure element (body-centred cubic Mo; diamond) or, if that comes first, where the other element's vacancies cost nothing. Each method has its own limits, which are named as in r²SCAN. These are outer bounds, which ignore antisites, the host's other compounds and any that the guest would form. A relaxation volume is by how much the defect would swell the crystal at a fixed shape (which the bulk modulus also assumes), from the cell's pressure. The strain energy is roughly what that swelling would take off the solution energy, and hasn't been taken off. A route's highest saddle includes the making of any vacancy, and so is its activation energy in equilibrium, along its easiest direction. Routes and sites that aren't listed aren't compared, and may be lower.", "known_errors": "These solution energies haven't been checked against measurements. Interstitials' barriers in compounds haven't been checked against measurements. In compounds, activation energies were on average 51% off the measured ones, and 9 of 10 were too high. That misses our mark for the values. In tests, a final mesh 1.6 times as dense moved 9 solution energies by 0.03 eV on average (0.9% of their size, and 0.06 eV at most). Cells of twice the size moved 15 solution energies by 0.05 eV on average (1.4% of their size, and 0.19 eV at most). VASP in our DFT code's place moved 9 solution energies by 0.01 eV on average (0.3% of their size, and 0.03 eV at most).", "host": {"name": "hexagonal MoC", "structure": "WC type", "space_group": "P-6m2 (187)", "r²SCAN lattice constants, Å": [2.912, 2.912, 2.817], "r²SCAN bulk modulus, GPa": 365, "supercell": "128 sites, at least 11.27 Å from their images", "formation energy, eV per atom": {"r²SCAN": -0.21, "PBEsol": -0.23, "RPBE": -0.18, "optB86b-vdW": -0.23}, "r²SCAN mean Bader charges, e": {"Mo": 1.34, "C": -1.34}, "r²SCAN chemical potentials, in eV from the pure elements'": {"Mo-rich": {"Mo": 0.0, "C": -0.43}, "C-rich": {"Mo": -0.43, "C": 0.0}}}, "sites": {"on the Mo site": {"solution energy, eV": {"against pure Mo": {"r²SCAN": -0.03, "PBEsol": 0.1, "RPBE": 0.07, "optB86b-vdW": 0.01}, "Mo-rich": {"r²SCAN": -0.03, "PBEsol": 0.1, "RPBE": 0.07, "optB86b-vdW": 0.01}, "C-rich": {"r²SCAN": -0.46, "PBEsol": -0.35, "RPBE": -0.3, "optB86b-vdW": -0.44}}, "agreement": "r²SCAN, PBEsol, RPBE and optB86b-vdW put its value against pure Mo from -0.03 to 0.10 eV, and differ on its sign.", "in r²SCAN": {"guest's nearest atoms' distances, Å": {"C": [2.22, 2.22, 2.22, 2.22, 2.22, 2.22], "Mo": [2.8, 2.8]}, "guest's Bader charge, e": 1.65, "guest's Bader volume, Å³": 8.1, "guest's moment, μB": 0.0, "relaxation volume, Å³": 0.2, "those distances in the perfect crystal, Å": {"C": [2.19, 2.19, 2.19, 2.19, 2.19, 2.19], "Mo": [2.82, 2.82]}, "guest's distance from the site, Å": 0.0, "largest move of a host atom, Å": 0.03, "strain energy of the fixed cell, eV": 0.0, "atoms around the guest (x y z from it, Å)": "C -1.47 -0.84 1.44; C -1.47 -0.84 -1.44; C 1.47 -0.84 -1.44; C 1.47 -0.84 1.44; C 0.00 1.70 -1.44; C 0.00 1.70 1.44; Mo 0.00 0.00 2.80; Mo 0.00 0.00 -2.80; Mo -2.91 0.00 0.00; Mo 2.91 0.00 0.00; Mo -1.46 -2.52 0.00; Mo 1.46 -2.52 0.00; Mo -1.46 2.52 0.00; Mo 1.46 2.52 0.00"}}, "added, as an interstitial": {"solution energy, eV": {"r²SCAN": 7.18, "PBEsol": 6.93, "RPBE": 7.06, "optB86b-vdW": 6.95}, "agreement": "r²SCAN, PBEsol, RPBE and optB86b-vdW put it from 6.93 to 7.18 eV, a spread of 3% of r²SCAN's value.", "in r²SCAN": {"form": "The guest is on a site of Mo, 0.34 Å from its centre. Empty or shared site: C (2.5 Å from the guest). An atom of C (2.2 Å from the guest) lies off the sites, 1.54 Å from an atom of C. An atom of Mo (2.3 Å from the guest) lies off the sites, 2.19 Å from an atom of C.", "guest's nearest atoms' distances, Å": {"C": [2.04, 2.1, 2.22, 2.29, 2.3, 2.33], "Mo": [2.31, 2.64]}, "guest's Bader charge, e": 1.53, "guest's Bader volume, Å³": 7.8, "guest's moment, μB": 0.0, "relaxation volume, Å³": 17.6, "atoms around the guest (x y z from it, Å)": "C 1.46 -0.63 -1.29; C -1.57 -0.62 -1.26; C 1.30 0.92 1.56; C 1.49 -0.60 1.63; C -0.11 1.95 -1.21; Mo -0.82 1.49 1.56; C -1.54 -0.62 1.63; Mo -0.08 0.26 -2.62; Mo 1.39 -2.30 0.20; Mo -1.54 -2.30 0.20; Mo 2.91 0.22 0.17; Mo -3.00 0.26 0.20; Mo 1.34 2.80 0.19; Mo -0.01 0.03 3.21; C -0.08 -3.12 -1.20; Mo -1.69 2.99 0.05", "strain energy of the fixed cell, eV": 0.27}}}, "compared": {"Mo-rich": {"lowest of these sites": {"r²SCAN": "Mo site", "PBEsol": "Mo site", "RPBE": "Mo site", "optB86b-vdW": "Mo site"}, "each route's highest saddle over the guest on its lowest site, eV": {"as an interstitial": {"r²SCAN": 9.33, "PBEsol": 9.05, "RPBE": 8.99, "optB86b-vdW": 8.96}, "by Mo vacancies": {"r²SCAN": 8.68, "PBEsol": 9.14, "RPBE": 8.23, "optB86b-vdW": 8.87}}, "lowest of these routes": {"r²SCAN": "by Mo vacancies", "PBEsol": "as an interstitial", "RPBE": "by Mo vacancies", "optB86b-vdW": "by Mo vacancies"}}, "C-rich": {"lowest of these sites": {"r²SCAN": "Mo site", "PBEsol": "Mo site", "RPBE": "Mo site", "optB86b-vdW": "Mo site"}, "each route's highest saddle over the guest on its lowest site, eV": {"as an interstitial": {"r²SCAN": 9.75, "PBEsol": 9.51, "RPBE": 9.36, "optB86b-vdW": 9.41}, "by Mo vacancies": {"r²SCAN": 8.25, "PBEsol": 8.69, "RPBE": 7.86, "optB86b-vdW": 8.42}}, "lowest of these routes": {"r²SCAN": "by Mo vacancies", "PBEsol": "by Mo vacancies", "RPBE": "by Mo vacancies", "optB86b-vdW": "by Mo vacancies"}}}, "run_times": ["r²SCAN relaxation of the perfect supercell, in our DFT code (128 atoms): 54 s on 16 vCPUs (AMD EPYC).", "r²SCAN single points at the full cutoff, on the fine mesh with a search for lower electronic states, and on the coarse mesh, in our DFT code (128 atoms): 450 s on 16 vCPUs (AMD EPYC).", "single points in PBEsol, RPBE, optB86b-vdW, in our DFT code (128 atoms): 96 s on 8 vCPUs (AMD EPYC).", "relaxations of a reference crystal or molecule in each functional, in our DFT code, 8 runs (1 to 8 atoms): 5 to 15 s each on 8 vCPUs (AMD EPYC).", "a search for single sites' forms with the learned potential PET-OMat-S 1.0, which only proposes structures (128 atoms): 97 s on 4 vCPUs (AMD EPYC).", "r²SCAN relaxations of one site, in our DFT code (128 atoms): 248 s on 8 vCPUs (Intel Xeon).", "r²SCAN single points at the full cutoff, on the fine mesh with a search for lower electronic states, and on the coarse mesh, in our DFT code, 5 runs (128 to 129 atoms): 30 to 51 s each on one H100.", "single points in PBEsol, RPBE, optB86b-vdW, in our DFT code, 2 runs (128 to 129 atoms): 14 to 25 s each on one H100.", "a search for forms and paths with the learned potential PET-OMat-S 1.0, which only proposes structures (129 atoms): 711 s on 8 vCPUs (Intel Xeon).", "a stretch of the search for the lowest path, which is many r²SCAN relaxations and elastic bands, in our DFT code (129 atoms): 553 s on one H100.", "single points in HSE06, in our DFT code (129 atoms): 50 s on one H100."]}